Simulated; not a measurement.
{"formula": "K3NpBr6", "space_group": "P2_1/c", "property": "magnetic ground state among collinear orders", "method": {"name": "r²SCAN+U (U = 1 eV on Np)", "program": "dft", "known_error": "Our tests don't give its error for the magnetic order of a compound of Np or Pu, and it can choose the wrong order, or give one to a crystal that really has none."}, "notes": ["The moments are spins alone, and a site's is that within a sphere whose radius is about 0.4 of its atom's shortest bond.", "The values with spin–orbit coupling rest on a further run, with no atom moved and the spins started along c. All the others leave it out. A small change in an actinide's spin doesn't show that the coupling matters little.", "The moments on neptunium are the spins alone, without the orbital moment, which opposes the spin and is usually as large or larger. The real moments on neptunium, and their order, may be quite different, or they may vanish.", "This is the lowest state found from six collinear starts.", "With spin–orbit coupling a gap in r²SCAN+U is usually too narrow, so it needn't be nearer the real one than the gap without."], "caution": "Some of these results are doubtful; see the notes after them.", "structure": {"cell": {"a": 7.756, "b": 8.49, "c": 13.593, "beta": 123.46}, "sites": [["K", "2a", 0, 0, 0], ["K", "4e", 0.2111, 0.0874, 0.7466], ["Np", "2d", 0.5, 0, 0.5], ["Br", "4e", 0.1325, 0.1782, 0.4348], ["Br", "4e", 0.261, 0.7088, 0.425], ["Br", "4e", 0.405, 0.0603, 0.2642]], "relaxed_in": "r²SCAN+U (U = 1 eV on Np)", "starting_structure": "a calculated one from the Alexandria database"}, "values": {"magnetic_order": "ferromagnetic", "kind_of_order_is_decided_in_this_method": false, "net_moment_μB_per_formula_unit": 4.0, "magnetisation_T": 0.12, "site_moments_μB": {"Np": 3.78}, "with_spin_orbit": {"sizes_of_spin_moments_μB": {"Np": 3.65}, "net_spin_moment_μB_per_formula_unit": 3.88}, "without_it_on_the_same_k_points": {"sizes_of_spin_moments_μB": {"Np": 3.78}, "net_spin_moment_μB_per_formula_unit": 4.0}}, "ground_state": {"method": "r²SCAN+U", "program": "dft", "energy_above_hull_meV_per_atom": 22}, "notes_on_the_results": {"notes": ["The magnetic order is undecided, since the lowest states are too close to rank with confidence. One of them has opposed spins and no net moment, and the values are for another. The spins lie 7.8 Å or more apart and hardly couple, so they would be paramagnetic at all but the lowest temperatures.", "The electrons with a U may settle in several states, and this is the lowest that a search found in this cell."]}}